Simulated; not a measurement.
{"formula": "Sc2Co5GaSi2", "space_group": "P4/mbm", "property": "electric field gradients and quadrupole couplings", "method": {"name": "r²SCAN", "program": "dft", "known_error": "In our tests on 74 crystals, none a known magnet or with a U, 83 quadrupole couplings lay typically 10% from the measured ones, but small ones can be far off, and in four salts with nearly degenerate d orbitals Fe's Mössbauer splittings were mostly 1.6 to 3 times too large."}, "notes": ["The gradients are for atoms at rest. Vzz is the tensor's principal value of largest size. A coupling is the size of eQVzz/h, for the isotope's tabulated quadrupole moment Q (Stone, IAEA, INDC(NDS)-0833, 2021). A site's number counts its element's sites in the structure's order.", "At Sc, Co1, Co2 and Si, a coarser mesh of k-points may change the gradient by up to a quarter, or by 0.04 × 10²¹ V/m² where it is small.", "The gradients are those of the magnetic state, whose order, uneven filling of the orbitals or slight distortion can give a site a gradient or an asymmetry that the structure's symmetry forbids. Where it makes a site's atoms differ, the largest is given. An NQR line leaves out the hyperfine field of that order, which would split it.", "The remaining notes are on the crystal's structure and ground state.", "r²SCAN puts the magnetic metals Cr, Fe and Co too low in energy beside many of their compounds, so one that has been made can seem unstable, most of all where that element is among its competing phases.", "r²SCAN can give a metal moments that are too large, or that the real one lacks, and can choose the wrong order."], "caution": "The crystal's structure or ground state is in some doubt; see the notes after the results.", "structure": {"cell": {"a": 9.106, "c": 3.172}, "sites": [["Sc", "4g", 0.1752, 0.6752, 0], ["Co", "2c", 0, 0.5, 0.5], ["Co", "8j", 0.065, 0.2096, 0.5], ["Ga", "2a", 0, 0, 0], ["Si", "4g", 0.3786, 0.8786, 0]], "relaxed_in": "r²SCAN", "starting_structure": "a calculated one from the Alexandria database"}, "values": {"sites": {"Sc": {"Vzz_1e21_V_per_m2": 2.84, "asymmetry": 0.55, "isotope": "45Sc", "quadrupole_coupling_size_MHz": 15.1, "highest_NQR_line_MHz": 3.13}, "Co1": {"Vzz_1e21_V_per_m2": -2.44, "asymmetry": 0.2, "isotope": "59Co", "quadrupole_coupling_size_MHz": 24.8, "highest_NQR_line_MHz": 5.3}, "Co2": {"Vzz_1e21_V_per_m2": -3.93, "asymmetry": 0.66, "isotope": "59Co", "quadrupole_coupling_size_MHz": 39.9, "highest_NQR_line_MHz": 8.15}, "Ga": {"Vzz_1e21_V_per_m2": 2.25, "asymmetry": 0.0, "Vzz_axis": "along c", "isotope": "69Ga", "quadrupole_coupling_size_MHz": 9.29, "highest_NQR_line_MHz": 4.65}, "Si": {"Vzz_1e21_V_per_m2": 0.12, "asymmetry": 0.37}}}, "ground_state": {"method": "r²SCAN", "program": "dft", "energy_above_hull_meV_per_atom": 99, "magnetic_order": "antiferromagnetic", "kind_of_order_is_decided_in_this_method": false}, "notes_on_the_results": {"notes": ["By Löwdin's projections, Ga's p orbital along the axis of Vzz holds 0.81 electrons, and the two across it 0.94 each on average. These counts move charge from anions to cations, so they compare only between sites with like neighbours, and to about 0.03 electron. In our tests an imbalance of under 0.2 electron followed the gradient poorly.", "The remaining notes are on the crystal's structure and ground state.", "The magnetic order is undecided, since the lowest states are too close to rank with confidence.", "Against the structure on which the magnetic orders were first compared, the lowest one's relaxation strains the crystal by up to 2.7%."]}, "run_times": {"this_property": ["r²SCAN single point with electric field gradients, 2 runs (20 atoms, spin-polarised): 2.7 min (324 k-points) and 4.9 min (700 k-points) on 16 vCPUs (Intel Xeon).", "r²SCAN single point (20 atoms, 324 k-points, spin-polarised): 2.0 min on 16 vCPUs (Intel Xeon).", "Together these used 2.6 vCPU-hours."]}}